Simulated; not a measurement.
{"formula": "AcAgS2", "space_group": "P2_1/c", "property": "electric field gradients and quadrupole couplings", "method": {"name": "r²SCAN", "program": "dft", "known_error": "In our tests on 74 crystals, 83 quadrupole couplings of various elements lay typically 10% from the measured ones, and within 25% four times in five, though small ones can be far off."}, "notes": ["The gradients are for atoms at rest. Vzz is the tensor's principal value of largest size. A coupling is the size of eQVzz/h, for the isotope's tabulated quadrupole moment Q (Stone, IAEA, INDC(NDS)-0833, 2021). A site's number counts its element's sites in the structure's order.", "We haven't compared a gradient at Ac with measurement, so the known error doesn't cover it.", "The values leave out spin–orbit coupling.", "The remaining notes are on the crystal's structure and ground state.", "r²SCAN puts Cu's and Ag's filled d levels too high, so such a compound's gap is typically 0.6 to 1.1 eV too narrow, and can close."], "caution": "Some of these results are doubtful; see the notes after them.", "structure": {"cell": {"a": 7.141, "b": 7.565, "c": 7.406, "beta": 101.35}, "sites": [["Ag", "4e", 0.1635, 0.098, 0.1306], ["Ac", "4e", 0.2991, 0.5559, 0.1963], ["S", "4e", 0.0719, 0.6461, 0.8141], ["S", "4e", 0.422, 0.2345, 0.9921]], "relaxed_in": "r²SCAN", "starting_structure": "a calculated one from the Alexandria database"}, "values": {"sites": {"Ag": {"Vzz_1e21_V_per_m2": -10.8, "asymmetry": 0.93}, "Ac": {"Vzz_1e21_V_per_m2": -10.0, "asymmetry": 0.9}, "S1": {"Vzz_1e21_V_per_m2": 8.52, "asymmetry": 0.15, "Vzz_axis": "towards a neighbouring Ag", "isotope": "33S", "quadrupole_coupling_size_MHz": 14.3, "highest_NQR_line_MHz": 7.17}, "S2": {"Vzz_1e21_V_per_m2": 5.87, "asymmetry": 0.21, "Vzz_axis": "towards a neighbouring Ag", "isotope": "33S", "quadrupole_coupling_size_MHz": 9.84, "highest_NQR_line_MHz": 4.96}}}, "ground_state": {"method": "r²SCAN", "program": "dft", "energy_above_hull_meV_per_atom": 0, "magnetic_order": "none"}, "notes_on_the_results": {"notes": ["By Löwdin's projections, S1's p orbital along the axis of Vzz holds 1.52 electrons, and the two across it 1.62 each on average; S2's p orbital along the axis of Vzz holds 1.52 electrons, and the two across it 1.60 each on average. These counts move charge from anions to cations, so they compare only between sites with like neighbours, and to about 0.03 electron. In our tests an imbalance of under 0.2 electron followed the gradient poorly.", "Where the asymmetry is near 1, Vzz's sign and axis say little."]}, "run_times": {"this_property": ["r²SCAN single point with electric field gradients (16 atoms, 96 k-points): 17 s on 16 vCPUs (Intel Xeon).", "r²SCAN single point (16 atoms, 96 k-points): 55 s on 16 vCPUs (Intel Xeon).", "Together these used 19 vCPU-minutes."]}}